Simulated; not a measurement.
{"formula": "Cs2RbHgCl5", "space_group": "Cmc2_1", "property": "orbital make-up of the electronic states", "method": {"name": "r²SCAN+rVV10, with Löwdin's projections of the states", "program": "our DFT code", "known_error": "In our tests on 61 crystals, our DFT code and VASP agreed within 0.05 eV on a centre and 1 point on a share nine times in ten, but another choice of orbitals often changes a share by 10 to 60% of itself, and typically moves a centre by 0.1 eV, or by 0.3 for an early metal's d and 0.7 for a metal's p."}, "notes": ["Our DFT code projects the states on free atoms' orbitals, made orthogonal by Löwdin's method, and our own script averages over energy, so counts and shares are approximate.", "A shell's centre is the mean energy of the middle 80% of its filled states, over all its element's atoms, and its marks are the means around their 10% and 90% points. Its count includes its share of the bonds, so a formally empty shell has one too.", "Energies are from the valence-band top, and states are counted down to −17 eV. A shell may have gaps between its marks, so its centre is a mean and needn't be a level. Weight in a distant band can pull a mark far out, and the centre too.", "The shares of the highest filled and the lowest empty state are means over any states that are degenerate with them. Those within 0.3 eV can differ, since a flatter band nearby can outweigh that state.", "The empty d shell of Cs isn't projected on, so the other atoms' shares take in part of that weight.", "These states are calculated without spin–orbit coupling, which would split Cs 5p, Hg 5d and Rb 4p.", "The remaining notes are on the crystal's structure and ground state.", "The gap of a halide in r²SCAN+rVV10 is typically 25 to 35% too narrow, by our tests."], "caution": "Some of these results are doubtful; see the notes after them.", "values": {"filled_shells": {"Cs 5p": {"electrons_per_atom": 6.0, "centre_eV": -6.16, "lower_mark_eV": -6.4, "upper_mark_eV": -5.7}, "Rb 4p": {"electrons_per_atom": 6.0, "centre_eV": -8.81, "lower_mark_eV": -8.9, "upper_mark_eV": -8.7}, "Hg 5d": {"electrons_per_atom": 10.0, "centre_eV": -5.22, "lower_mark_eV": -5.6, "upper_mark_eV": -3.6}, "Cl 3p": {"electrons_per_atom": 5.7, "centre_eV": -1.07, "lower_mark_eV": -3.0, "upper_mark_eV": -0.2}}, "shares_within_0.3_eV_of_the_valence_band_top_percent": {"Cl 3p": 93, "Hg 5d": 4, "the rest": 3}, "shares_within_0.3_eV_of_the_conduction_band_bottom_percent": {"Cl 3p": 32, "Hg 5d": 1, "the rest": 67}, "shares_of_the_highest_filled_state_percent": {"Cl 3p": 88, "Hg 5d": 11, "the rest": 2}, "shares_of_the_lowest_empty_state_percent": {"Cl 3p": 29, "Hg 5d": 1, "the rest": 70}}, "structure": {"cell": {"a": 4.939, "b": 18.653, "c": 13.088}, "sites": [["Cs", "4a", 0, 0.0964, 0], ["Cs", "4a", 0, 0.1494, 0.3792], ["Rb", "4a", 0, 0.209, 0.6778], ["Hg", "4a", 0, 0.4831, 0.2677], ["Cl", "4a", 0, 0.0332, 0.696], ["Cl", "4a", 0, 0.2737, 0.0228], ["Cl", "4a", 0, 0.3478, 0.3206], ["Cl", "4a", 0, 0.3862, 0.6929], ["Cl", "4a", 0, 0.4716, 0.9526]], "relaxed_in": "r²SCAN+rVV10", "starting_structure": "a calculated one from the Alexandria database"}, "ground_state": {"method": "r²SCAN+rVV10", "program": "our DFT code", "energy_above_hull_meV_per_atom": 43, "magnetic_order": "none"}, "notes_on_the_results": {"notes": ["The highest energy at which Cs 5p holds most of the states is −5.87 eV, and the next band begins 0.20 eV above that. The highest energy at which Rb 4p holds most of the states is −8.72 eV, and the next band begins 2.25 eV above that.", "The rest of the states lies in shells that aren't named, such as most elements' outer s, or in no orbital, as between the atoms. At the conduction-band bottom it is so large that the named shells are a poor description. Most metals' empty p shells aren't projected on, so their neighbours' counts and shares take in part of that weight.", "The remaining notes are on the crystal's structure and ground state.", "The crystal's relaxation moved far from the starting structure."]}, "run_times": {"this_property": ["Our DFT code, r²SCAN+rVV10 single point with density of states (18 atoms, 108 k-points, 720-point k-mesh for the density of states): 3.7 min on 16 vCPUs (Intel Xeon)."]}}